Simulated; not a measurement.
{"formula": "C13H18O2S5", "space_group": "C2/c", "property": "relaxed structure and formation energy", "method": {"name": "r²SCAN+rVV10", "program": "dft", "known_error": "On molecular and organic crystals with hydrogen in our tests, none with a Hubbard U, it put 14 formation energies 0.1 eV per atom below their measured enthalpies, and made volumes 5% too small, on average. Its competing phases and elements may have used any of our builds. Put on one zero, their energies agreed within 0.13 meV per atom in nine of ten, but about one magnetic run in fifty ended in another state."}, "notes": ["The hull is built from a list of measured and predicted phases of these elements, in the same method. Most of those were relaxed by a learned potential and then loosely by DFT, which in a few left the potential's cell as it was.", "The formation energy leaves out zero-point energy, which matters with so much hydrogen.", "The cohesive energy is relative to free atoms, and not to free molecules.", "An organic compound can lie far above the hull and still keep, since its bonds change only over high barriers.", "The groups are judged by their atoms' distances, and leave out bonds to metals.", "A label such as C1 counts that element's sites, in the structure's order.", "The formation energy is relative to graphite, H₂ molecules, O₂ molecules and orthorhombic S₈.", "Our list of phases has no other structure of this formula, so none was compared.", "In a crystal of molecules, the gap in r²SCAN+rVV10 was typically 35 to 45% narrower than by G₀W₀ in our tests."], "structure": {"cell": {"a": 23.548, "b": 8.858, "c": 7.832, "beta": 95.57}, "sites": [["C", "4e", 0, 0.161, 0.25], ["C", "8f", 0.0262, 0.4458, 0.2195], ["C", "8f", 0.1332, 0.422, 0.7392], ["C", "8f", 0.1489, 0.1709, 0.5903], ["C", "8f", 0.1745, 0.2091, 0.9046], ["C", "8f", 0.1716, 0.2846, 0.727], ["C", "8f", 0.2307, 0.3418, 0.6917], ["H", "8f", 0.1073, 0.1253, 0.6145], ["H", "8f", 0.1333, 0.1599, 0.927], ["H", "8f", 0.1461, 0.22, 0.4621], ["H", "8f", 0.1785, 0.0758, 0.5942], ["H", "8f", 0.1872, 0.2891, 1.0074], ["H", "8f", 0.206, 0.1185, 0.9082], ["H", "8f", 0.2286, 0.3974, 0.5668], ["H", "8f", 0.2472, 0.4218, 0.79], ["H", "8f", 0.2398, 0.2533, 0.3087], ["O", "8f", 0.1497, 0.4585, 0.2992], ["S", "4e", 0, 0.9753, 0.25], ["S", "8f", 0.0547, 0.2694, 0.1825], ["S", "8f", 0.0594, 0.3874, 0.6643]], "relaxed_in": "r²SCAN+rVV10", "before_relaxation": {"source": "a measured one from the Crystallography Open Database", "space_group": "C2/c", "cell": {"a": 23.469, "b": 8.953, "c": 8.492, "beta": 95.88}, "sites": [["C", "4e", 0, 0.1586, 0.25], ["C", "8f", 0.025, 0.4396, 0.2176], ["C", "8f", 0.1293, 0.4166, 0.7417], ["C", "8f", 0.1466, 0.1805, 0.5896], ["C", "8f", 0.1672, 0.1977, 0.884], ["C", "8f", 0.1673, 0.2812, 0.7268], ["C", "8f", 0.2272, 0.3373, 0.7058], ["H", "8f", 0.1081, 0.1485, 0.6005], ["H", "8f", 0.1292, 0.1627, 0.8957], ["H", "8f", 0.1473, 0.2342, 0.492], ["H", "8f", 0.1712, 0.0948, 0.5892], ["H", "8f", 0.1795, 0.2638, 0.9698], ["H", "8f", 0.1929, 0.1141, 0.8852], ["H", "8f", 0.2266, 0.3894, 0.6069], ["H", "8f", 0.2398, 0.4038, 0.791], ["H", "8f", 0.247, 0.246, 0.2937], ["O", "8f", 0.1452, 0.4707, 0.3048], ["S", "4e", 0, 0.9769, 0.25], ["S", "8f", 0.053, 0.265, 0.1797], ["S", "8f", 0.0572, 0.3965, 0.6586]]}}, "values": {"formation_energy_eV_per_atom": -0.148, "energy_above_hull_meV_per_atom": 139, "cohesive_energy_eV_per_atom": 4.45, "band_gap_eV": 2.37, "gap_is_direct": true, "least_direct_gap_eV": 2.37, "density_g_per_cm3": 1.5, "volume_Å3_per_atom": 10.7, "magnetic_order": "none", "covalent_groups_of_non_metals_per_formula_unit": {"C13H18O2S5": 1}, "dimensions_of_bonding": 0, "is_polar": false, "nearest_neighbours_Å": {"C–H": 1.09, "C–O": 1.21, "C–C": 1.37, "C–S": 1.65}, "neighbours": {"C1": "3 S (1 at 1.65 and 2 at 1.73 Å)", "C2": "1 C at 1.37 Å and 2 S at 1.74 and 1.75 Å", "C3": "1 O at 1.21 Å, 1 C at 1.52 Å (O–C–C 124°) and 1 S at 1.81 Å", "C4, C5 and C7": "3 H at 1.09 Å and 1 C at 1.53 to 1.54 Å", "C6": "4 C (1 at 1.52, 2 at 1.53 and 1 at 1.54 Å)", "H1, H2, H3, H4, H5, H6, H7, H8 and H9": "1 C at 1.09 Å", "O": "1 C at 1.21 Å", "S1": "1 C at 1.65 Å", "S2 and S3": "2 C at 1.73 to 1.81 Å (98 to 103° apart)"}, "lowest_mixture_of_other_formulas": [{"formula": "CH4", "space_group": "I-43m", "share_of_atoms": 0.461, "formation_energy_eV_per_atom": -0.258, "structure_is_from": "the Materials Project"}, {"formula": "C", "share_of_atoms": 0.25}, {"formula": "H2O", "space_group": "R-3", "share_of_atoms": 0.158, "formation_energy_eV_per_atom": -1.067, "structure_is_from": "the Materials Project"}, {"formula": "S", "share_of_atoms": 0.132}], "energy_above_that_mixture_meV_per_atom": 139}, "measured": ["Measured at an unlisted temperature: a = 23.469 Å, b = 8.953 Å, c = 8.492 Å and β = 95.88° (Wang et al., Acta Crystallographica E, 2005; COD 2205598). The relaxed volume is 8.4% smaller. In the measured cell, the relaxed fractional coordinates put every atom but H within 0.26 Å of its measured place, and every H within 0.42 Å. A measured place of H is often rough, above all where it was found with X-rays, which hardly see H and put it too near the atom that it is bonded to."], "notes_on_the_results": {"notes": ["DFT reaches this structure both by itself and after a learned potential has taken the relaxation's first steps. No distortion of lower symmetry was looked for, except any that an order of spins or orbitals brings, so the crystal may be unstable against one.", "Its volume ends 8% smaller and its cell's c ends 8% shorter than in the measured structure from which it began. The calculation leaves out thermal and zero-point expansion.", "The strongest bonds, judged by their lengths, form separate C₁₃H₁₈O₂S₅ groups, and the shortest contact between those is H–H at 2.33 Å. Between atoms other than H it is C–O at 3.42 Å.", "No moments survive from a start with parallel spins.", "The band gap is direct, at the zone-boundary point k = (0.5, 0.5, 0). Here k is in the reciprocal axes of the conventional cell."]}, "run_times": {"relaxation_and_ground_state": ["The learned potential PET-MAD, first guess at the structure, which DFT may not use (76 atoms): 62 s on 4 vCPUs (AMD EPYC).", "r²SCAN+rVV10 single point, 2 runs (76 atoms, 15 k-points, spin-polarised): 23 to 30 s each on 16 vCPUs (Intel Xeon).", "r²SCAN+rVV10 relaxation, 5 runs (76 atoms): from 10 s (9 k-points, 2 steps) to 54 s (15 k-points, 13 steps) on 16 vCPUs, summing to 2.4 min.", "r²SCAN+rVV10 single point with band energies, 3 runs (76 atoms, 15 k-points): from 20 s (bands at 29 k-points) to 35 s (bands at 58 k-points) on 16 vCPUs, summing to 79 s.", "Together these used 78 vCPU-minutes."]}}